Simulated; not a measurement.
{"formula": "Na3Ag3CdBr8", "space_group": "R-3m", "property": "orbital make-up of the electronic states", "method": {"name": "r²SCAN+rVV10, with Löwdin's projections of the states", "program": "our DFT code", "known_error": "In our tests on 61 crystals, our DFT code and VASP agreed within 0.05 eV on a centre and 1 point on a share nine times in ten, but another choice of orbitals often changes a share by 10 to 60% of itself, and typically moves a centre by 0.1 eV, or by 0.3 for an early metal's d and 0.7 for a metal's p."}, "notes": ["Our DFT code projects the states on free atoms' orbitals, made orthogonal by Löwdin's method, and our own script averages over energy, so counts and shares are approximate.", "A shell's centre is the mean energy of the middle 80% of its filled states, over all its element's atoms, and its marks are the means around their 10% and 90% points. Its count includes its share of the bonds, so a formally empty shell has one too.", "In our tests against measurement (in arXiv:1505.05245 and arXiv:2007.11150), r²SCAN put the d states of Zn and Cd 1.6 to 3.2 eV too high.", "Energies are from the valence-band top, and states are counted down to −12 eV, or −17 for Cd 4d and Br 4p. A shell may have gaps between its marks, so its centre is a mean and needn't be a level. Weight in a distant band can pull a mark far out, and the centre too.", "The shares of the highest filled and the lowest empty state are means over any states that are degenerate with them. Those within 0.3 eV can differ, since a flatter band nearby can outweigh that state.", "These states are calculated without spin–orbit coupling, which would split Br 4p.", "The remaining notes are on the crystal's structure and ground state.", "r²SCAN+rVV10 puts Cu's and Ag's filled d levels too high, so such a compound's gap is typically 1 to 2 eV too narrow, and can close."], "caution": "Some of these results are doubtful; see the notes after them.", "structure": {"cell": {"a": 8.191, "c": 20.149}, "sites": [["Na", "9d", 0.5, 0, 0.5], ["Ag", "9e", 0.5, 0, 0], ["Cd", "3a", 0, 0, 0], ["Br", "6c", 0, 0, 0.252], ["Br", "18h", 0.1622, 0.8378, 0.0789]], "relaxed_in": "r²SCAN+rVV10", "starting_structure": "a calculated one from the Alexandria database"}, "values": {"filled_shells": {"Ag 4d": {"electrons_per_atom": 9.9, "centre_eV": -1.84, "lower_mark_eV": -3.1, "upper_mark_eV": -0.3}, "Cd 4d": {"electrons_per_atom": 10.0, "centre_eV": -7.65, "lower_mark_eV": -7.7, "upper_mark_eV": -7.6}, "Br 4p": {"electrons_per_atom": 5.6, "centre_eV": -2.19, "lower_mark_eV": -3.6, "upper_mark_eV": -0.4}}, "shares_within_0.3_eV_of_the_valence_band_top_percent": {"Br 4p": 57, "Ag 4d": 42, "the rest": 1}, "shares_within_0.3_eV_of_the_conduction_band_bottom_percent": {"Br 4p": 14, "the rest": 86}, "shares_of_the_highest_filled_state_percent": {"Br 4p": 62, "Ag 4d": 37, "the rest": 1}, "shares_of_the_lowest_empty_state_percent": {"Br 4p": 10, "the rest": 90}}, "ground_state": {"method": "r²SCAN+rVV10", "program": "our DFT code", "energy_above_hull_meV_per_atom": 14, "magnetic_order": "none"}, "notes_on_the_results": {"notes": ["The rest of the states lies in shells that aren't named, such as most elements' outer s, or in no orbital, as between the atoms. At the conduction-band bottom it is so large that the named shells are a poor description. Most metals' empty p shells aren't projected on, so their neighbours' counts and shares take in part of that weight.", "The remaining notes are on the crystal's structure and ground state.", "The crystal's relaxation began in space group C2/m with 15 atoms in the primitive cell, and ended within 0.03 Å of the higher symmetry of space group R-3m."]}, "run_times": {"this_property": ["Our DFT code, r²SCAN+rVV10 single point with density of states (15 atoms, 4×4×4 k-mesh, 9×9×9 k-mesh for the density of states): 2.2 min on 16 vCPUs (Intel Xeon)."]}}